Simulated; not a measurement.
{"formula": "Y2Ag3In", "space_group": "Fmmm", "property": "Bader charges", "method": {"name": "r²SCAN, with Bader's analysis of the density", "program": "our DFT code", "known_error": "In our tests on over 100 crystals, our DFT code's and VASP's mean charges of an element differed by 0.01 e in the median, and by about 0.3 e at most, in perchlorates, where our DFT code's match a calculation with all the electrons."}, "notes": ["Sites are numbered by element in the order of the structure's list, and are given only where an element's atoms differ by 0.05 e or more.", "A Bader charge is not an oxidation state: in a salt it's usually smaller, and in an alloy it also counts how the atoms share the space.", "Our own script averages the atoms' charges, and gives any maximum of the density on a bond between two like atoms of a non-metal or metalloid to those atoms.", "Electrons between the atoms, as in an electride, count as an atom's unless the density has a maximum there."], "structure": {"cell": {"a": 6.821, "b": 9.564, "c": 16.644}, "sites": [["Y", "8f", 0.25, 0.25, 0.25], ["Y", "8g", 0.244, 0, 0], ["Ag", "8i", 0, 0, 0.1668], ["Ag", "16m", 0, 0.2492, 0.0828], ["In", "8i", 0, 0, 0.3343]], "relaxed_in": "r²SCAN", "starting_structure": "a calculated one from the Alexandria database"}, "values": {"mean_charges_e": {"Y": 1.63, "Ag": -0.88, "In": -0.63}, "charges_of_unlike_sites_e": {"Ag1": -0.93, "Ag2": -0.85}, "mean_basin_volumes_Å3": {"Y": 16.9, "Ag": 25.1, "In": 26.6}}, "ground_state": {"method": "r²SCAN", "program": "our DFT code", "energy_above_hull_meV_per_atom": 58, "magnetic_order": "none"}, "run_times": {"this_property": ["Our DFT code, r²SCAN single point with Bader charges (12 atoms, 324 k-points): 25 s on 16 vCPUs (Intel Xeon)."]}}